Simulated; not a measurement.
{"formula": "SrPb2Sn3Te6", "space_group": "C2/m", "property": "Mössbauer parameters", "of": {"nucleus": "119Sn"}, "method": {"name": "r²SCAN+rVV10", "program": "dft", "known_error": "In our tests its isomer shifts missed 27 measured ones by 0.12 mm/s on average, and its splittings were typically a quarter off, and too large for tin(II)."}, "notes": ["The parameters are for atoms at rest. Velocities are for the γ ray of 23.87 keV. The splitting has the sign of eQVzz, for the excited level's tabulated quadrupole moment Q of −132 mb (Stone, IAEA, INDC(NDS)-0833, 2021). A site's number counts its element's sites in the structure's order.", "The isomer shift is against CaSnO₃ or SnO₂, from the density at the nucleus by a straight line that is fitted to the measured shifts of 27 sites. How well it ranks similar crystals hasn't been tested.", "Spin–orbit coupling is left out, which can move the gradients at and beside Pb, Sn and Te. In our tests it moved some heavy elements' by next to nothing, and Bi's in Bi₂Se₃ by over half.", "Where the asymmetry is near 1, the signs and Vzz's axis say little.", "The remaining notes are on the crystal's structure and ground state.", "The ground state's two gaps alone don't show whether spin–orbit coupling has inverted the bands.", "Without spin–orbit coupling, the gap in r²SCAN+rVV10 of a compound of Pb, Bi or Po can be far wider than the real one, as it is in PbTe and Bi₂Te₃.", "With spin–orbit coupling a gap in r²SCAN+rVV10 is usually too narrow, unless the bands are inverted, so it needn't be nearer the real one than the gap without."], "values": {"sites": {"Sn1": {"isomer_shift_mm_per_s": 3.74, "quadrupole_splitting_mm_per_s": 0.14, "Vzz_1e21_V_per_m2": 1.48, "asymmetry": 0.98}, "Sn2": {"isomer_shift_mm_per_s": 3.63, "quadrupole_splitting_mm_per_s": -0.09, "Vzz_1e21_V_per_m2": 1.07, "asymmetry": 0.11, "Vzz_axis": "at 29° to its shortest bond (to Te)"}}, "mean_isomer_shift_mm_per_s": 3.67}, "structure": {"cell": {"a": 19.908, "b": 4.555, "c": 9.14, "beta": 103.43}, "sites": [["Sr", "2a", 0, 0, 0], ["Pb", "4i", 0.333, 0, 0.6666], ["Sn", "2c", 0, 0, 0.5], ["Sn", "4i", 0.3335, 0, 0.1682], ["Te", "4i", 0.1654, 0, 0.5875], ["Te", "4i", 0.1702, 0, 0.0797], ["Te", "4i", 0.4985, 0, 0.2575]], "relaxed_in": "r²SCAN+rVV10", "starting_structure": "a calculated one from the Alexandria database"}, "ground_state": {"method": "r²SCAN+rVV10", "program": "dft", "energy_above_hull_meV_per_atom": 26, "magnetic_order": "none"}, "notes_on_the_results": {"notes": ["At Sn1 the asymmetry is so near 1 that the quadrupole splitting and Vzz have no sign.", "By Löwdin's projections, Sn1's valence shell holds 1.92 s and 1.84 p electrons, of which the p orbital along the axis of Vzz holds 0.60 electrons, and the two across it 0.62 each on average; Sn2's valence shell holds 1.90 s and 1.87 p electrons, of which the p orbital along the axis of Vzz holds 0.61 electrons, and the two across it 0.63 each on average. These counts move charge from anions to cations, so they compare only between sites with like neighbours, and to about 0.03 electron. In our tests an imbalance of under 0.2 electron followed the gradient poorly. In a few test crystals an s electron was worth about +3.6 mm/s of shift, and a p electron −0.4."]}, "run_times": {"this_property": ["r²SCAN+rVV10 single point with electric field gradients (12 atoms, 96 k-points): 19 s on 16 vCPUs (Intel Xeon).", "r²SCAN+rVV10 single point (12 atoms, 96 k-points): 17 s on 16 vCPUs (Intel Xeon).", "Together these used 9.6 vCPU-minutes."]}}